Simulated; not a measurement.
{"formula": "Pb2ZrTiO6", "space_group": "R3m", "property": "a dopant's or impurity's charge states, levels and formation energy", "of": {"defect": "Sn on Pb's site", "site": ["Pb", "3a", 0, 0, 0]}, "series": ["Guests on Pb's site in Pb2ZrTiO6 (R3m)", "Sn on Pb's site in different crystals"], "results": {"r²SCAN": {"method": {"name": "r²SCAN supercell at one k-point, searched from several starting structures in PBEsol, corrected for its size, and set against HSE06's band edges, with the energies of the states that are stable or nearly so from a larger supercell of 130 atoms", "program": "VASP 6.6.1 for the supercells and the alignment of the band edges, and our DFT code for the host's permittivities, gap in HSE06 and competing phases, with our own scripts for the search, the relaxations and the size correction", "known_error": "As it's run here, against 16 measured levels of s and p elements on a site (12 in Si or Ge), this method was 0.09 eV off on average, or 7% of the gap (34% at worst), where guessing mid-gap is 31% off. That passed our mark. It gave no value for 2 more. The tests of the method as it's run here weren't blind: the calculation, and our rules for which values count, were refined after results on those cases had been seen, though nothing was fitted to them. Formation energies were checked only for 8 interstitial 3d metals in Si, and were 0.43 eV (16%) from measured ones on average, and mostly too low.", "formation_energies": "They are VASP's, all lowered by 0.04 eV, which is our DFT code's difference from it on single points at a charge of 0, each with its own elements. That is because VASP's PAW files here are lighter."}, "values": {"host_band_gap_in_HSE06_eV": 3.88, "stable_charges": [2, 0], "transition_levels": [{"charges": "+2/0", "above_valence_band_eV": 1.35, "below_conduction_band_eV": 2.53}], "formation_energy_with_fermi_level_at_valence_band_top_eV": {"+2": -1.58, "+1": 0.12, "0": 1.12}, "formation_energy_with_fermi_level_in_mid_gap_eV": 1.12, "growth_for_these_energies": {"favours_the_defect": "most", "chemical_potentials_from_elements_at_0_K_eV": {"Sn": -0.8, "Pb": 0.0}, "in_equilibrium_with": ["the phases into which the crystal would decompose, in its place", "elemental Pb", "solid PbO from the Materials Project", "solid Pb₂SnO₄ from the Materials Project"]}, "capture_of_a_carrier": {"charge_before": 2, "captures": "electron", "zero_phonon_line_eV": 2.18, "relaxation_energy_eV": 1.45, "mean_phonon_energy_meV": 44, "huang_rhys_factor": 32.8, "classical_barrier_to_nonradiative_capture_eV": 0.09, "emission_peak_if_radiative_eV": 0.73, "emission_width_at_300_K_eV": 0.72}}, "bader_charges": {"method": "Bader's partition of r²SCAN's density in our DFT code, on VASP's structures and spins, in units of e. They are usually much smaller than formal charges.", "by_the_cell's_charge": {"+2": {"guest": 2.42, "atom_that_it_replaces": 1.39, "nearest_neighbours": [{"element": "O", "count": 5, "mean_charge": -1.3, "in_the_perfect_crystal": -1.3}]}, "0": {"guest": 1.42, "atom_that_it_replaces": 1.39, "nearest_neighbours": [{"element": "O", "count": 3, "mean_charge": -1.34, "in_the_perfect_crystal": -1.31}]}}}, "second_code": {"method": "Our DFT code repeated the stable states in r²SCAN as single points on VASP's structures and spins, with its own PAW files and its own energies of the elements. It then searched each for a lower electronic state, with the spin free and the atoms held. The structures, the band edges, any change in a larger supercell and any hydrogen-like estimate are taken from the first calculation, so those aren't checked.", "levels_above_valence_band": {"(+2/0)": {"VASP_eV": 1.35, "dft_eV": 1.36, "difference_as_percent_of_the_gap": 0.4}}, "formation_energy_from_the_elements_in_mid_gap": {"VASP_eV": 0.37, "dft_eV": 0.32, "difference_as_percent": -12.3}, "search_by_charge": {"+2": "It found no state more than 0.05 eV lower.", "0": "It found no state more than 0.05 eV lower."}}, "g0w0": {"method": "Our DFT code ran G₀W₀ from r²SCAN, without spin–orbit coupling, on the host's own cell, with a k-mesh of 4×4×4, and on the defect's closed shells, with the supercell's 60 sites and one k-point. A closed shell's quasiparticle gives the level with the atoms held, and our own code corrects that for the cell's size, taking its charge as a point. VASP's energy of the relaxation that follows is added where an electron leaves, and subtracted where one arrives. A level that takes several electrons at once is the mean of its steps. These levels weren't converged in the cell's size or checked against measurements, and a d or f level can depend strongly on the functional from which G₀W₀ starts.", "host's_gap_eV": 4.11, "levels": {"(+2/0)": {"r²SCAN's_level_as_percent_of_HSE06's_gap": 35, "G₀W₀'s_level_above_its_valence_band_eV": 1.38, "as_percent_of_its_gap": 34, "steps": [{"from_charge": 2, "to_charge": 1, "G₀W₀'s_level_with_the_atoms_held_eV": 3.32, "r²SCAN's_relaxation_energy_eV": 1.45, "change_in_a_larger_supercell_eV": 0.01}, {"from_charge": 0, "to_charge": 1, "G₀W₀'s_level_with_the_atoms_held_eV": 0.16, "r²SCAN's_relaxation_energy_eV": 0.75, "change_in_a_larger_supercell_eV": -0.02}]}}}}, "HSE06": {"method": {"name": "HSE06 supercell at one k-point, with the atoms relaxed from where r²SCAN left them after a search in PBEsol, and corrected for its size, with r²SCAN's changes of energy in a larger supercell of 130 atoms", "program": "Our DFT code, after the semilocal runs in VASP 6.6.1, with our own scripts for the search, the relaxations and the size correction", "known_error": "As it's run here, against 18 measured levels of s and p elements on a site (13 in Si or Ge), this method was 0.08 eV off on average, or 9% of the gap (36% at worst), and mostly too high, where guessing mid-gap is 32% off. That passed our mark. The tests of the method as it's run here weren't blind: the calculation, and our rules for which values count, were refined after results on those cases had been seen, though nothing was fitted to them."}, "values": {"host_band_gap_eV": 3.92, "stable_charges": [2, 0], "transition_levels": [{"charges": "+2/0", "above_valence_band_eV": 1.3, "below_conduction_band_eV": 2.62}]}}, "DD-RSH-CAM": {"method": {"name": "DD-RSH-CAM supercell at one k-point, with the atoms relaxed from where r²SCAN left them after a search in PBEsol, and corrected for its size, with r²SCAN's changes of energy in a larger supercell of 130 atoms", "program": "Our DFT code, after the semilocal runs in VASP 6.6.1, with our own scripts for the search, the relaxations and the size correction", "known_error": "As it's run here, against 16 measured levels of s and p elements on a site (13 in Si or Ge), this method was 0.10 eV off on average, or 10% of the gap (42% at worst), and mostly too high, where guessing mid-gap is 31% off. That passed our mark. It gave no value for 2 more. The tests of the method as it's run here weren't blind: the calculation, and our rules for which values count, were refined after results on those cases had been seen, though nothing was fitted to them."}, "values": {"host_band_gap_eV": 4.42, "stable_charges": [2, 0], "transition_levels": [{"charges": "+2/0", "above_valence_band_eV": 1.53, "below_conduction_band_eV": 2.88}]}}}, "agreement": "The functionals r²SCAN, HSE06 and DD-RSH-CAM agree that this defect can turn positive (a donor level), and that it is stable at a charge of +2 and 0. A level counts here however deep it is, and needn't dope the crystal. The one level that can be compared is (+2/0): r²SCAN, HSE06 and DD-RSH-CAM put it 35%, 33% and 35% of the way up their gaps, and differ by 2% of the gap. These results aren't independent: the hybrids start from r²SCAN's structures and spins, or from each other's, and try no other charge, and r²SCAN takes HSE06's band edges.", "formation_energy_from_the_elements_in_mid_gap": {"about": "The guest comes from its element at 0 K, and any atom that it replaces returns to its own, so no compound limits their chemical potentials. The Fermi level is in the middle of HSE06's gap, and each method has its own lowest charge there. The elements have r²SCAN's structures and magnetic orders in each method, but for weak moments and moves worth under 0.05 eV, and any change that r²SCAN found in a larger supercell is added in each. Unless it's noted otherwise, the r²SCAN and rev-vdW-DF2 values are VASP's, shifted by our DFT code's difference from it on single points in r²SCAN. The HSE06 value comes from the same code and supercells as its levels, with no dispersion forces. The rev-vdW-DF2 value comes from single points in VASP on r²SCAN's structures and spins, at each charge within 0.5 eV of the lowest in r²SCAN. HSE06's and rev-vdW-DF2's formation energies haven't been checked against measurements.", "r²SCAN": {"program": "VASP, shifted towards our DFT code", "charge": 0, "energy_eV": 0.32}, "HSE06": {"program": "our DFT code", "charge": 0, "energy_eV": 0.15, "by_charge_with_fermi_level_at_valence_band_top_eV": {"+2": -2.44, "0": 0.15}}, "rev-vdW-DF2": {"program": "VASP, shifted towards our DFT code", "charge": 0, "energy_eV": 0.08}, "agreement": {"on_the_sign": "too near zero to tell", "spread_eV": 0.24, "spread_as_percent_of_the_mean_size": 131}}, "explaining_quantities": {"about": "These are for the first supercell, and the charges that came out stable, except those whose energy is only an estimate. Each functional relaxes from the last one's structure, and stops once it's predicted to gain under 8 meV more (16 in r²SCAN, after its first step), so distances may be a few hundredths of an Å off its own minimum, or still the last one's. One k-point can split bonds that should be equal, by as much as 6% for a soft centre in a narrow gap, and so a splitting of that size doesn't show a real distortion. A guest's move off its site may be false too. Orbitals are Kohn–Sham ones at the supercell's one k-point, which misses the band edges, and count from that functional's own valence-band top with no correction for the cell's charge, so they aren't transition levels. The nearest atoms needn't all be bonded.", "host_band_edges_on_r²SCAN's_structure_with_the_mean_potentials_aligned": {"r²SCAN": {"valence_band_top_eV": 0.0, "conduction_band_bottom_eV": 2.99}, "HSE06": {"valence_band_top_eV": -0.43, "conduction_band_bottom_eV": 3.45}}, "host_static_permittivity_in_r²SCAN_principal_values": [30.0, 177.4, 177.4], "r²SCAN": {"moments_and_shares": "within VASP's atomic spheres", "nearest_atoms_of_the_replaced_atom_Å": {"O": [2.47, 2.47, 2.47, 2.91, 2.91, 2.91, 2.92, 2.92, 2.93]}, "by_charge": {"+2": {"nearest_atoms_Å": {"O": [2.04, 2.07, 2.07, 2.09, 2.15, 2.98, 3.22], "Ti": [2.99], "Zr": [3.18]}, "guest_off_its_site_Å": 0.54, "largest_move_of_a_host_atom_Å": 0.81, "the_cell's_moment_μB": 0, "highest_filled_orbital": {"eV": -0.15, "percent_on_the_guest": 0}, "lowest_empty_orbital": {"eV": 2.36, "percent_on_the_guest": 38}}, "0": {"nearest_atoms_Å": {"O": [2.22, 2.23, 2.24, 2.98, 2.99, 3.0, 3.02, 3.03, 3.03]}, "guest_off_its_site_Å": 0.24, "largest_move_of_a_host_atom_Å": 0.06, "the_cell's_moment_μB": 0, "highest_filled_orbital": {"eV": 0.25, "percent_on_the_guest": 38}, "lowest_empty_orbital": {"eV": 3.07, "percent_on_the_guest": 0}}}}, "HSE06": {"moments_and_shares": "Hirshfeld's and Voronoi's, in our DFT code", "nearest_atoms_of_the_replaced_atom_Å": {"O": [2.42, 2.43, 2.43, 2.92, 2.92, 2.92, 2.93, 2.93, 2.93]}, "by_charge": {"+2": {"nearest_atoms_Å": {"O": [2.03, 2.06, 2.06, 2.09, 2.14, 2.97, 3.29], "Ti": [3.0], "Zr": [3.17]}, "guest_off_its_site_Å": 0.53, "largest_move_of_a_host_atom_Å": 0.82, "the_cell's_moment_μB": 0, "highest_filled_orbital": {"eV": -0.2, "percent_on_the_guest": 0}, "lowest_empty_orbital": {"eV": 3.27, "percent_on_the_guest": 33}}, "0": {"nearest_atoms_Å": {"O": [2.2, 2.21, 2.22, 3.0, 3.01, 3.02, 3.04, 3.04, 3.04]}, "guest_off_its_site_Å": 0.23, "largest_move_of_a_host_atom_Å": 0.06, "the_cell's_moment_μB": 0, "highest_filled_orbital": {"eV": 0.33, "percent_on_the_guest": 39}, "lowest_empty_orbital": {"eV": 4.06, "percent_on_the_guest": 0}}}}, "DD-RSH-CAM": {"moments_and_shares": "Hirshfeld's and Voronoi's, in our DFT code", "nearest_atoms_of_the_replaced_atom_Å": {"O": [2.4, 2.41, 2.41, 2.93, 2.93, 2.93, 2.94, 2.94, 2.94]}, "by_charge": {"+2": {"nearest_atoms_Å": {"O": [2.01, 2.05, 2.05, 2.09, 2.15, 2.89], "Ti": [3.01], "Zr": [3.14, 3.34]}, "guest_off_its_site_Å": 0.55, "largest_move_of_a_host_atom_Å": 0.8, "the_cell's_moment_μB": 0, "highest_filled_orbital": {"eV": -0.22, "percent_on_the_guest": 0}, "lowest_empty_orbital": {"eV": 3.79, "percent_on_the_guest": 34}}, "0": {"nearest_atoms_Å": {"O": [2.18, 2.19, 2.2, 3.01, 3.02, 3.03, 3.05, 3.05, 3.05]}, "guest_off_its_site_Å": 0.23, "largest_move_of_a_host_atom_Å": 0.06, "the_cell's_moment_μB": 0, "highest_filled_orbital": {"eV": 0.43, "percent_on_the_guest": 42}, "lowest_empty_orbital": {"eV": 4.72, "percent_on_the_guest": 0}}}}}, "structure": {"host": {"relaxed_in": "r²SCAN", "relaxed_by": "our DFT code", "cell": {"a": 5.734, "c": 14.243}, "sites": [["Pb", "3a", 0, 0, 0], ["Pb", "3a", 0, 0, 0.4975], ["Zr", "3a", 0, 0, 0.7297], ["Ti", "3a", 0, 0, 0.2297], ["O", "9b", 0.1667, 0.8333, 0.2936], ["O", "9b", 0.1768, 0.8232, 0.7988]], "starting_structure": "a calculated one from the Materials Project"}, "defect_in_r²SCAN": {"supercell_vectors_Å": [[5.734, -6.621, -4.748], [-2.867, 8.276, -4.748], [5.734, 6.621, 4.748]], "the_16_nearest_atoms_from_the_guest_by_charge_Å": {"+2": [["O", 1.05, 0.83, 1.54], ["O", 0.1, -1.68, 1.21], ["O", -1.11, 1.55, -0.81], ["O", 1.89, -0.25, -0.84], ["O", -1.56, 0.26, 1.46], ["O", 1.45, 2.44, -0.93], ["Ti", -0.21, -0.27, 2.97], ["Zr", 2.79, 1.45, 0.48], ["O", -1.56, -2.66, -0.92], ["Zr", -3.07, 1.31, 0.49], ["O", -3.28, -0.31, -0.91], ["O", 1.33, -3.07, -1.02], ["Ti", -0.1, 3.04, -1.87], ["O", 0.1, 1.44, -3.28], ["Zr", -0.11, -3.61, 0.47], ["Pb", -0.03, 3.13, 1.86]], "0": [["O", 1.31, 0.76, 1.63], ["O", -1.34, 0.73, 1.63], ["O", 0.0, -1.54, 1.63], ["O", 1.43, 2.49, -0.78], ["O", -1.46, 2.5, -0.77], ["O", 2.9, -0.01, -0.79], ["O", 1.45, -2.54, -0.77], ["O", -2.92, -0.01, -0.78], ["O", -1.47, -2.53, -0.77], ["Ti", -0.01, -0.02, 3.08], ["Zr", 2.88, 1.64, 0.66], ["Zr", -2.88, 1.64, 0.66], ["Zr", -0.01, -3.33, 0.66], ["O", 1.51, -0.91, -3.09], ["O", -0.02, 1.76, -3.09], ["O", -1.54, -0.91, -3.08]]}}}, "notes": {"on all the methods": ["Charges from +2 to −2 were calculated, in a supercell of 60 atoms whose images lie 10.0 Å apart. There, at one mean-value k-point, away from Γ, VASP relaxed 74 defect structures with PBEsol, and then, with r²SCAN, the best at each charge that the defect held. A relaxation stops, often at its first step in the second functional, once it is predicted to gain under 4 meV more in the first or 8 meV in the second (16 after its first step), and that gain is counted. One that runs out of steps may have up to 50 meV left. The size correction (after Kumagai and Oba) uses a static permittivity of 30 to 177 by axis. Of the structures in PBEsol, 28 began from random distortions on the reported site, at charges of +2, +1 and 0, and two of these came to no usable end. Where PBEsol left other forms near the best there, the lowest few were relaxed in r²SCAN too. Last, three in PBEsol began from the best structure of a nearby charge. That stage, with its finds carried to nearby charges, lowered the first supercell's own state by 0.15 eV at +2. Each of two sites of Pb had its own search through the charges. The numbers here are for the site Pb1, on which the defect costs least in r²SCAN, to within 0.1 eV, in mid-gap.", "The levels on the other site are only for information, and are from r²SCAN's energies in the first supercell, counted from HSE06's valence-band top. On Pb2 it costs 0.08 eV more in mid-gap, and has (+2/0) at 1.24 eV.", "An electron that might trap itself beside it wasn't sought.", "Only the nearest neighbours are listed, so longer bonds may be left out.", "An element's sites are numbered in the order in which the structure lists them.", "Every value leaves out spin–orbit coupling, which in r²SCAN narrows the host's gap by 0.03 eV (1%).", "The host was relaxed with its symmetry kept. On a coarser k-mesh that both codes took, VASP's gap with the supercell's PAW files differs from our DFT code's in HSE06 by −0.056 eV (−1.4%), and in DD-RSH-CAM by +0.013 eV (+0.3%). The conduction-band bottom is set by our DFT code's gap, so depths below it from VASP's cells would change by as much against VASP's own.", "DD-RSH-CAM's share of exact exchange comes from the electronic permittivity in r²SCAN, and wasn't made self-consistent. Fitted to the screening in the random-phase approximation on r²SCAN's bands, its inverse range is 1.40 Å⁻¹.", "The search can still miss a lower structure. In 91 settled defects of a random sample, twelve further random starting structures at each charge that they held lowered the least energy at some Fermi level by over 0.1 eV in 11, in r²SCAN's first supercell. The median of those falls was 0.4 eV (17% of the gap), and the largest 1.9 eV. Counting unstable charges too, 27 of 424 states fell by over 0.1 eV. This record's values include no such further random structures.", "At a charge of +2, the stage with random starts replaced the search's earlier state, for a gain of under 0.5 eV. That earlier state didn't go on to any larger supercell or hybrid, where it could be the lower. ", "To scale any error here, 0.1 eV is 2.6% of this crystal's gap in HSE06. The tests and other runs of ours that the methods' notes cite mostly used earlier builds of the programs."], "on r²SCAN": ["Aligned by the mean electrostatic potential, HSE06's valence-band top lies 0.43 eV below r²SCAN's, and its conduction-band bottom 0.46 eV above r²SCAN's, whose gap is 2.99 eV with the supercell's settings. Unless it is said below, a deep level stays put while those edges move, so its depth changes by that edge's shift.", "With r²SCAN, VASP also relaxed the states that are stable or nearly so in a larger supercell, of 130 atoms whose images lie 12.8 Å apart, and corrected them likewise. That changed their energies by 0.00 eV at +2, 0.00 eV at +1 and −0.02 eV at 0. The results include those changes, while the structures and the relaxation that follows a capture are the first cell's. Any other charge takes the change of the nearest one that was repeated. Counting from the valence-band top, the first cell alone gave (+2/0) at 1.36 eV.", "The level (+2/0) takes more than one electron at once (negative U), and there the charge +1 lies 0.35 eV higher.", "At a charge of 0, it has 9 O at 2.22 to 3.03 Å, where Pb had 9 O at 2.44 to 2.92 Å. At a charge of +2, it has 6 O at 2.04 to 2.98 Å, where Pb had 9 O at 2.44 to 2.92 Å (of which 3 O are now 3.22 to 3.50 Å away), and lies 0.5 Å off the site, and 2 O atoms have moved 0.8 Å towards the defect's site.", "These energies put the crystal 31 meV per atom above its competing phases of other formulas, so it is taken as level with them, which narrows the chemical potentials' range or fixes them.", "At a charge of +2 the defect can capture an electron from the conduction-band bottom, which frees 2.18 eV. The atoms then move, by 7.4 amu^½ Å in mass-weighted distance, and give 1.45 eV to phonons, so the emission peaks at 0.73 eV. Of that relaxation, 0.26 eV is the correction for the cell's size, mostly for the ions' polarisation beyond it. The motion and its forces are only those within the cell. By the forces that set off that motion, the phonons' mean energy is 44 meV, and so the Huang–Rhys factor is 33. That makes the band 0.60 eV wide at half its height in the cold, and 0.72 eV at 300 K. The two states' parabolas cross 0.09 eV up, which is the classical barrier to capture without light. Any error in HSE06's gap passes into these energies. This capture is at the level (+2/+1), 1.69 eV above the valence-band top and 2.18 eV below the conduction-band bottom. That isn't among the levels above, since the state at a charge of +1 misses being stable by 0.35 eV where it comes nearest. In that state, with one unpaired electron and 45% of the atoms' spin on one Sn, it has 6 O at 2.08 to 3.03 Å, where Pb had 9 O at 2.44 to 2.92 Å (of which 3 O are now 3.18 to 3.51 Å away), and lies 0.5 Å off the site. Stiff modes rule the phonons' mean energy, so the Huang–Rhys factor is a lower bound. The electron is taken from its band's edge, though by this method it first traps itself in this crystal, by 0.39 eV, which would lower the zero-phonon line by as much. In our tests of an earlier version of this method in GaN, emission peaks were 0.15 to 0.9 eV too low, or 4 to 26% of its gap.", "O₂ is taken as no richer than at 1000 K and 1 bar, and all else is at 0 K. With the Fermi level less than 0.79 eV above the valence-band top its energy is below zero, so it would form until it had pushed the Fermi level back.", "In such a compound of Pb and Ti, HSE06's gap may be too wide as well as too narrow, and the levels' depths err with it. The edges' error also passes into the formation energies of charged states, and of those with a shallow or localised carrier.", "The chemical potentials rest on energies at 0 K in r²SCAN, by our DFT code, of the elements, the host and any competing phases, each relaxed within its symmetry and searched for lower magnetic states in small cells. Those phases were picked from lists of known and predicted crystals by earlier calculations and learned potentials' estimates, so one may have been missed. Unmeasured cells that seem to be only the host with a little of the guest weren't counted."], "on HSE06": ["Our DFT code then relaxed the perfect cell and three of the defect's structures in HSE06, on the same lattice. The perfect cell's atoms moved by up to 0.04 Å, which gained 0.07 eV, and the defect's structures were given the same moves beforehand. The valence-band top and the gap of 3.92 eV are HSE06's by our DFT code for the crystal's own cell, whose atoms were relaxed likewise, but on a k-mesh and with its symmetry kept. That widened the gap by 0.04 eV.", "At each structure's end our DFT code searched for a lower electronic state, with the net spin free. The atoms were held in that search, so it can miss a state that is lower only once they have moved. For the states that count it found none more than 0.03 eV lower.", "With r²SCAN, VASP also relaxed the states that are stable or nearly so in a larger supercell, of 130 atoms whose images lie 12.8 Å apart, and corrected them likewise. That changed their energies by 0.00 eV at +2, 0.00 eV at +1 and −0.02 eV at 0. HSE06 wasn't run in that cell, and its energies at those charges are given the same changes. Any other charge takes the change of the nearest one that was repeated.", "As the Fermi level rises through the gap, the defect's charge goes from +2 to 0. (+2/0) lies 1.30 eV above the valence-band top and 2.62 eV below the conduction-band bottom. It takes more than one electron at once (negative U), and there the charge +1 lies 0.34 eV higher. No negative state was found to be stable in the gap.", "Counting from the valence-band top, the study from r²SCAN's energies, in HSE06's gap of 3.88 eV on r²SCAN's structure, has (+2/0) at 1.35 eV.", "At a charge of 0, it has 3 O at 2.21 Å, where Pb had 3 O at 2.40 Å. At a charge of +2, it has 5 O at 2.03 to 2.14 Å, where Pb had 3 O at 2.40 Å, and lies 0.5 Å off the site, and 2 O atoms have moved 0.8 Å towards the defect's site.", "The defect's own relaxation in HSE06 gained 0.08 eV at +2, 0.08 eV at +1 and 0.01 eV at 0.", "The following capture's numbers are only for information, and aren't settled, since one of its two states isn't counted as stable. At a charge of +2 the defect can capture an electron from the conduction-band bottom, which frees 2.28 eV. The atoms then move, by 8.3 amu^½ Å in mass-weighted distance, and give 1.74 eV to phonons, so the emission peaks at 0.54 eV. Of that relaxation, 0.28 eV is the correction for the cell's size, mostly for the ions' polarisation beyond it. The motion and its forces are only those within the cell. By the forces that set off that motion, the phonons' mean energy is 43 meV, and so the Huang–Rhys factor is 40. That makes the band 0.65 eV wide at half its height in the cold, and 0.78 eV at 300 K. The two states' parabolas cross 0.04 eV up, which is the classical barrier to capture without light. Any error in HSE06's gap passes into these energies. This capture is at the level (+2/+1), 1.64 eV above the valence-band top and 2.28 eV below the conduction-band bottom. That isn't among the levels above, since the state at a charge of +1 misses being stable by 0.34 eV where it comes nearest. In that state, with one unpaired electron and 48% of the atoms' spin on one Sn, it has 4 O at 2.05 to 2.23 Å, where Pb had 3 O at 2.40 Å, and lies 0.5 Å off the site.", "In such a compound of Pb and Ti, HSE06's gap may be too wide as well as too narrow, and the levels' depths err with it."], "on DD-RSH-CAM": ["Our DFT code then relaxed the perfect cell and three of the defect's structures in DD-RSH-CAM, on the same lattice. The perfect cell's atoms moved by up to 0.06 Å, which gained 0.17 eV, and the defect's structures were given the same moves beforehand. The valence-band top and the gap of 4.42 eV are DD-RSH-CAM's by our DFT code for the crystal's own cell, whose atoms were relaxed likewise, but on a k-mesh and with its symmetry kept. That widened the gap by 0.05 eV. DD-RSH-CAM's share of exact exchange falls from 100% at short range to 16% at long range, which is the inverse of the crystal's electronic permittivity, and is half way between at 0.3 Å. Where a band edge is made of d levels whose shell isn't full, DD-RSH-CAM's gap can be far too wide: by 1 to 3 eV in the monoxides from MnO to NiO (Liu et al., 2020, J. Phys.: Condens. Matter 32, 015502). In our tests it is 0.7 eV too wide in TiO₂, whose shell is empty, and in LiCoO₂, whose cobalt has no moment, it is 6.5 eV where HSE06 gives 4.2.", "At each structure's end our DFT code searched for a lower electronic state, with the net spin free. The atoms were held in that search, so it can miss a state that is lower only once they have moved. For the states that count it found none more than 0.03 eV lower.", "With r²SCAN, VASP also relaxed the states that are stable or nearly so in a larger supercell, of 130 atoms whose images lie 12.8 Å apart, and corrected them likewise. That changed their energies by 0.00 eV at +2, 0.00 eV at +1 and −0.02 eV at 0. DD-RSH-CAM wasn't run in that cell, and its energies at those charges are given the same changes. Any other charge takes the change of the nearest one that was repeated.", "As the Fermi level rises through the gap, the defect's charge goes from +2 to 0. (+2/0) lies 1.53 eV above the valence-band top and 2.88 eV below the conduction-band bottom. It takes more than one electron at once (negative U), and there the charge +1 lies 0.27 eV higher. No negative state was found to be stable in the gap.", "Counting from the valence-band top, the study from r²SCAN's energies, in HSE06's gap of 3.9 eV, has (+2/0) at 1.35 eV. That puts (+2/0) 2.53 eV below HSE06's conduction-band bottom.", "At a charge of 0, it has 3 O at 2.19 Å, where Pb had 3 O at 2.38 Å. At a charge of +2, it has 5 O at 2.01 to 2.15 Å, where Pb had 3 O at 2.38 Å, and lies 0.6 Å off the site, and 2 O atoms have moved 0.8 Å towards the defect's site.", "The defect's own relaxation in DD-RSH-CAM gained 0.26 eV at +2, 0.17 eV at +1 and 0.01 eV at 0.", "The following capture's numbers are only for information, and aren't settled, since one of its two states isn't counted as stable. At a charge of +2 the defect can capture an electron from the conduction-band bottom, which frees 2.61 eV. The atoms then move, by 9.6 amu^½ Å in mass-weighted distance, and give 1.93 eV to phonons, so the emission peaks at 0.69 eV. Of that relaxation, 0.28 eV is the correction for the cell's size, mostly for the ions' polarisation beyond it. The motion and its forces are only those within the cell. By the forces that set off that motion, the phonons' mean energy is 42 meV, and so the Huang–Rhys factor is 46. That makes the band 0.67 eV wide at half its height in the cold, and 0.82 eV at 300 K. The two states' parabolas cross 0.06 eV up, which is the classical barrier to capture without light. Any error in DD-RSH-CAM's gap passes into these energies. This capture is at the level (+2/+1), 1.80 eV above the valence-band top and 2.61 eV below the conduction-band bottom. That isn't among the levels above, since the state at a charge of +1 misses being stable by 0.27 eV where it comes nearest. In that state, with one unpaired electron and 48% of the atoms' spin on one Sn, it has 4 O at 2.04 to 2.24 Å, where Pb had 3 O at 2.38 Å, and lies 0.5 Å off the site."]}, "run_times": ["HSE06 single point, with a search for lower states, in our DFT code, 2 runs (60 atoms): 232 to 261 s each on 8 vCPUs (AMD EPYC).", "HSE06 relaxation, with a search for lower states, in our DFT code, 4 runs (60 atoms): 218 to 1,579 s each on 8 vCPUs (AMD EPYC, Intel Xeon).", "HSE06 band edges of the host in our DFT code (10 atoms): 26 s on 16 vCPUs (AMD EPYC).", "HSE06 relaxation of the host's own cell in our DFT code (10 atoms): 149 s on 8 vCPUs (Intel Xeon).", "HSE06 band edges of the host in our DFT code (10 atoms): 80 s on 8 vCPUs (Intel Xeon).", "DD-RSH-CAM single point, with a search for lower states, in our DFT code, 2 runs (60 atoms): 482 to 562 s each on 8 vCPUs (AMD EPYC).", "DD-RSH-CAM relaxation, with a search for lower states, in our DFT code, 5 runs (60 atoms): 348 to 4,151 s each on 8 vCPUs (AMD EPYC, Intel Xeon).", "DD-RSH-CAM band edges of the host in our DFT code (10 atoms): 46 s on 16 vCPUs (AMD EPYC).", "DD-RSH-CAM relaxation of the host's own cell in our DFT code (10 atoms): 126 s on 8 vCPUs (AMD EPYC).", "DD-RSH-CAM band edges of the host in our DFT code (10 atoms): 94 s on 8 vCPUs (AMD EPYC).", "HSE06 single point of a reference in our DFT code, 2 runs (1 to 2 atoms): 18 to 22 s each on 8 vCPUs (AMD EPYC).", "r²SCAN single point, with a search for lower states, in our DFT code, 3 runs (60 atoms): 41 to 50 s each on 8 vCPUs (AMD EPYC).", "r²SCAN single point of a reference in our DFT code, 2 runs (1 to 2 atoms): 3 to 4 s each on 8 vCPUs (AMD EPYC).", "G₀W₀ of the host in our DFT code (10 atoms): 34 s on 16 vCPUs (Intel Xeon).", "G₀W₀ of a doped supercell in our DFT code, 2 runs (60 atoms): 94 to 195 s each on 16 vCPUs (Intel Xeon)."]}